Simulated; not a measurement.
{"formula": "Er7C2NI12", "space_group": "P-1", "property": "electric field gradients and quadrupole couplings", "method": {"name": "r²SCAN+rVV10", "program": "our DFT code", "known_error": "In our tests on 74 crystals, 83 quadrupole couplings of various elements lay typically 10% from the measured ones, and within 25% four times in five, though small ones can be far off."}, "notes": ["The gradients are for atoms at rest. Vzz is the tensor's principal value of largest size. A coupling is the size of eQVzz/h, for the isotope's tabulated quadrupole moment Q (Stone, IAEA, INDC(NDS)-0833, 2021). A site's number counts its element's sites in the structure's order.", "Spin–orbit coupling is left out, which can move the gradients at and beside I. In our tests it moved some heavy elements' by next to nothing, and Bi's in Bi₂Se₃ by over half.", "Any hyperfine field from the 4f moments of Er is left out.", "The remaining notes are on the crystal's structure and ground state.", "Er is calculated as trivalent, with its 4f electrons held in the core, so their moment and levels are left out. Its PAW file is pslibrary's, regenerated with an added f projector that was set by agreement with VASP.", "The gap of a halide in r²SCAN+rVV10 is typically 25 to 35% too narrow, by our tests.", "The ground state's values with spin–orbit coupling are our DFT code's without it, plus the changes that VASP finds in r²SCAN, since our DFT code can't add it with our PAW files that hold 4f electrons in the core."], "caution": "Some of these results are doubtful; see the notes after them.", "structure": {"cell": {"a": 9.636, "b": 10.258, "c": 16.567, "alpha": 101.33, "beta": 92.92, "gamma": 112.88}, "sites": [["Er", "2i", 0.0195, 0.4315, 0.1795], ["Er", "2i", 0.0502, 0.2519, 0.6912], ["Er", "2i", 0.1426, 0.4521, 0.9804], ["Er", "2i", 0.1617, 0.5426, 0.3861], ["Er", "2i", 0.2188, 0.7591, 0.15], ["Er", "2i", 0.3676, 0.8841, 0.3558], ["Er", "2i", 0.4385, 0.5681, 0.2355], ["C", "2i", 0.1347, 0.6799, 0.2838], ["C", "2i", 0.2569, 0.6374, 0.2656], ["N", "2i", 0.059, 0.5484, 0.0841], ["I", "2i", 0.0444, 0.1402, 0.8509], ["I", "2i", 0.0651, 0.7537, 0.6966], ["I", "2i", 0.1114, 0.3994, 0.5492], ["I", "2i", 0.1592, 0.0297, 0.4126], ["I", "2i", 0.207, 0.8263, 0.9692], ["I", "2i", 0.229, 0.2871, 0.1093], ["I", "2i", 0.2915, 0.5347, 0.8127], ["I", "2i", 0.3232, 0.1509, 0.6625], ["I", "2i", 0.3755, 0.8013, 0.52], ["I", "2i", 0.4084, 0.427, 0.3754], ["I", "2i", 0.4543, 0.0615, 0.2307], ["I", "2i", 0.476, 0.6826, 0.0747]], "relaxed_in": "r²SCAN+rVV10", "starting_structure": "a measured one from the Crystallography Open Database"}, "values": {"sites": {"Er1": {"Vzz_1e21_V_per_m2": null}, "Er2": {"Vzz_1e21_V_per_m2": null}, "Er3": {"Vzz_1e21_V_per_m2": null}, "Er4": {"Vzz_1e21_V_per_m2": null}, "Er5": {"Vzz_1e21_V_per_m2": null}, "Er6": {"Vzz_1e21_V_per_m2": null}, "Er7": {"Vzz_1e21_V_per_m2": null}, "C1": {"Vzz_1e21_V_per_m2": -1.67, "asymmetry": 0.17}, "C2": {"Vzz_1e21_V_per_m2": -1.65, "asymmetry": 0.16}, "N": {"Vzz_1e21_V_per_m2": 1.09, "asymmetry": 0.24, "isotope": "14N", "quadrupole_coupling_size_MHz": 0.539, "highest_NQR_line_MHz": 0.437}, "I1": {"Vzz_1e21_V_per_m2": -10.8, "asymmetry": 0.16, "Vzz_axis": "at 59° to its shortest bond (to Er)", "isotope": "127I", "quadrupole_coupling_size_MHz": 180, "highest_NQR_line_MHz": 53.7}, "I2": {"Vzz_1e21_V_per_m2": 17.5, "asymmetry": 0.89, "Vzz_axis": "at 23° to its shortest bond (to Er)", "isotope": "127I", "quadrupole_coupling_size_MHz": 291, "highest_NQR_line_MHz": 78.4}, "I3": {"Vzz_1e21_V_per_m2": -21.3, "asymmetry": 0.77, "Vzz_axis": "at 87° to its shortest bond (to Er)", "isotope": "127I", "quadrupole_coupling_size_MHz": 355, "highest_NQR_line_MHz": 97.5}, "I4": {"Vzz_1e21_V_per_m2": -14.6, "asymmetry": 0.34, "Vzz_axis": "at 85° to its shortest bond (to Er)", "isotope": "127I", "quadrupole_coupling_size_MHz": 242, "highest_NQR_line_MHz": 71.0}, "I5": {"Vzz_1e21_V_per_m2": -19.9, "asymmetry": 0.31, "Vzz_axis": "at 87° to its shortest bond (to Er)", "isotope": "127I", "quadrupole_coupling_size_MHz": 331, "highest_NQR_line_MHz": 97.6}, "I6": {"Vzz_1e21_V_per_m2": -12.2, "asymmetry": 0.26, "Vzz_axis": "at 59° to its shortest bond (to Er)", "isotope": "127I", "quadrupole_coupling_size_MHz": 202, "highest_NQR_line_MHz": 59.9}, "I7": {"Vzz_1e21_V_per_m2": 14.2, "asymmetry": 0.99, "isotope": "127I", "quadrupole_coupling_size_MHz": 237, "highest_NQR_line_MHz": 62.7}, "I8": {"Vzz_1e21_V_per_m2": -21.6, "asymmetry": 0.78, "Vzz_axis": "at 86° to its shortest bond (to Er)", "isotope": "127I", "quadrupole_coupling_size_MHz": 360, "highest_NQR_line_MHz": 98.7}, "I9": {"Vzz_1e21_V_per_m2": -24.5, "asymmetry": 0.92, "Vzz_axis": "at 88° to its shortest bond (to Er)", "isotope": "127I", "quadrupole_coupling_size_MHz": 407, "highest_NQR_line_MHz": 109}, "I10": {"Vzz_1e21_V_per_m2": -15.1, "asymmetry": 0.36, "Vzz_axis": "at 86° to its shortest bond (to Er)", "isotope": "127I", "quadrupole_coupling_size_MHz": 252, "highest_NQR_line_MHz": 73.7}, "I11": {"Vzz_1e21_V_per_m2": -17.4, "asymmetry": 0.95, "Vzz_axis": "at 88° to its shortest bond (to Er)", "isotope": "127I", "quadrupole_coupling_size_MHz": 290, "highest_NQR_line_MHz": 77.4}, "I12": {"Vzz_1e21_V_per_m2": -12.6, "asymmetry": 0.41, "Vzz_axis": "at 57° to its shortest bond (to Er)", "isotope": "127I", "quadrupole_coupling_size_MHz": 209, "highest_NQR_line_MHz": 60.9}}}, "ground_state": {"method": "r²SCAN+rVV10", "program": "our DFT code", "energy_above_hull_meV_per_atom": 0, "magnetic_order_without_4f_moments": "none"}, "notes_on_the_results": {"notes": ["In 10²¹ V/m², Vzz comes out as −28.1 (asymmetry 0.51) at Er1, −18.0 (asymmetry 0.26) at Er2, +27.2 (asymmetry 0.10) at Er3, +7.91 (asymmetry 0.47) at Er4, −25.5 (asymmetry 0.35) at Er5, −4.91 (asymmetry 0.53) at Er6 and −13.6 (asymmetry 0.31) at Er7. That isn't given as a value, since the 4f electrons are frozen as a round shell, which leaves out their own gradient.", "By Löwdin's projections, I3's p orbital along the axis of Vzz holds 1.86 electrons, and the two across it 1.72 each on average; I8's p orbital along the axis of Vzz holds 1.86 electrons, and the two across it 1.72 each on average; I9's p orbital along the axis of Vzz holds 1.86 electrons, and the two across it 1.71 each on average. These counts move charge from anions to cations, so they compare only between sites with like neighbours, and to about 0.03 electron. In our tests an imbalance of under 0.2 electron followed the gradient poorly.", "Where the asymmetry is near 1, Vzz's sign and axis say little."]}, "run_times": {"this_property": ["Our DFT code, r²SCAN+rVV10 single point with electric field gradients (44 atoms, 32 k-points): 3.3 min on 16 vCPUs (Intel Xeon).", "Our DFT code, r²SCAN+rVV10 single point (44 atoms, 32 k-points): 2.2 min on 16 vCPUs (AMD EPYC).", "Together these used 88 vCPU-minutes."]}}